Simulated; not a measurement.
{"material": "amorphous ZnSnO₃", "defect": "B in place of Zn", "method": "These results are calculated by density functional theory, in the hybrid HSE06 unless a key names another functional. The film is modelled by 6 periodic cells, with no surface, which were chosen from 8 for a low energy and a wide gap. First the learned potential PET-MAD-S 1.6 quenched them from the melt at about 60 K/ps, with springs to keep hot anions from pairing. r²SCAN then aged each by keeping whichever of over 100 local disturbances lowered it, and r²SCAN+rVV10 relaxed it to zero stress. Plain r²SCAN then relaxed its atoms once more. Each site is a random Zn atom of a cell. The film only relaxes about the defect, and isn't melted or annealed with it, so an impurity that was there during growth may be bonded otherwise. Our plane-wave PAW DFT code relaxed each charge at fixed volume and spin, first in r²SCAN (500 eV) from distorted starts and from the neighbouring charges' structures, and then in HSE06 (450 eV) from the best of those, at the k-point (¼, ¼, ¼), with Γ too for the band edges. Spin–orbit coupling and zero-point motion are left out. Charged cells have Kumagai and Oba's correction, and vertical levels that of Gake et al., both in our own code, with the film's dielectric constants from perturbation theory in r²SCAN, at Γ in one to three of its cells.", "known_error": "In our tests, mostly on vacancies, H and main-group guests in oxides and nitrides, a site's thermodynamic level in HSE06 moved by 0.05 eV in VASP at the same structures (root mean square), by 0.2 in a cell four times as large, and by 0.2 with 60% more starts, which moved a mean of six sites by 0.1. Most hardly moved, and a few by 1 eV or more. Those starts moved HSE06's vertical levels by 0.4 eV, and formation energies in both HSE06 and r²SCAN by 0.2, apart from two sites in Si₃N₄. Where we compared them, HSE06's gaps of such cells lay from about 1.5 eV under measured ones (SiO₂ and AlN) to about 1 over (Nb₂O₅), so whether a level near an edge is in a real film's gap isn't settled.", "check_against_measurements": "In HSE06, eleven vertical levels in amorphous oxides were 0.9 eV from measured absorption, photoemission and detrapping energies (root mean square), which misses our bar of 0.6, though an absorption also has the attraction that these leave out. The error in a change was 1.2 eV, against 2.1 for predicting none. HSE06's thermodynamic levels in two silicate glasses failed against redox potentials in melts: under 80% of pairs were in order, and changes were worse than predicting none. A melt compensates each charge and these cells don't, and the errors follow the defect's charge, by about 1 eV for each unit.", "definitions": "A level is the Fermi level at which two relaxed charges are equal in energy, whatever barrier lies between them. A vertical level keeps the atoms of its first charge, and has no attraction between electron and hole. Each method's edges are its own highest filled and lowest empty levels of the same cell with nothing added. They can be tail states, and they and the film's own traps can lie on the miscoordinated atoms that a fast quench leaves. U is the level at which a charge gains an electron less that at which it loses one. It is given only at sites where every carrier is on or beside the defect, and the spin on the B changes in both steps with no bond between anions made or broken, so its mean needn't be the difference of the mean levels. A carrier counts as spread if under about half of it lies in a sphere of 15 atoms' volume. So small a cell can't hold a shallow, hydrogen-like state. A state with no unpaired electron is spin-restricted. Each method has its own state of each charge, which is the lowest that it found, except that one with a spread carrier has to be 0.7 eV lower to count, and one with a carrier trapped elsewhere 0.5 eV. Charges that weren't tried can be lower, as the film itself can trap further carriers. A bond is any contact within 0.45 Å of the covalent radii's sum that no third atom bridges at over 80°. Formation energies have the Fermi level at the method's own valence edge, and exchange atoms with α-rhombohedral B and hcp Zn. They leave out what the glass itself gained, where undoing the defect shows a gain. If the B held all the change, its formal valence would be the charge plus 2. An atom's spin or share is that in its Voronoi cell.", "charges_tried": ["+1", "0"], "site": "3 of 6", "place_angstrom": [6.26, 5.5, 0.57], "bonds_of_the_Zn_that_was_there_in_r2scan": "O at 1.87, O at 1.88, O at 1.92, O at 2.13 Å", "the_host_cells_atoms_by_number_of_bonds_in_r2scan": {"O": {"2": 1, "3": 41, "4": 21}, "Sn": {"5": 8, "6": 13}, "Zn": {"3": 1, "4": 14, "5": 4, "6": 2}}, "structure_before_relaxing_made_from_the_r2scan_host": {"lattice_angstrom": [[10.747, 0.144, -0.182], [0.147, 10.526, 0.049], [-0.184, 0.046, 11.18]], "positions_angstrom": {"O1": [6.82, 2.32, 3.03], "O2": [4.35, 3.52, 1.99], "O3": [1.56, 0.94, 6.04], "O4": [7.08, 4.97, 2.16], "O5": [7.14, 5.18, 10.19], "O6": [6.42, 7.55, 11.11], "O7": [0.71, 6.9, 3.34], "O8": [3.23, 8.12, 7.2], "O9": [0.74, 7.63, 8.94], "O10": [10.51, 2.65, 7.23], "O11": [6.97, 9.9, 4.93], "O12": [10.38, 9.88, 4.13], "O13": [8.14, 3.71, 7.45], "O14": [9.22, 7.09, 1.08], "O15": [3.57, 2.72, 4.44], "O16": [8.65, 7.45, 4.79], "O17": [3.98, 8.42, 2.37], "O18": [5.56, 3.56, 8.51], "O19": [9.0, 10.28, 1.5], "O20": [3.34, 8.8, 10.35], "O21": [5.9, 2.5, 5.88], "O22": [1.92, 6.29, 5.55], "O23": [2.6, 9.15, 4.46], "O24": [1.3, 2.21, 9.91], "O25": [6.49, 4.95, 4.73], "O26": [5.84, 9.94, 0.78], "O27": [9.66, 2.1, 3.39], "O28": [3.05, 2.8, 7.58], "O29": [10.32, 4.84, 9.75], "O30": [8.89, 2.28, 9.84], "O31": [3.14, 5.52, 3.11], "O32": [10.57, 8.87, 6.55], "O33": [1.15, 9.35, 1.92], "O34": [1.94, 5.27, 8.32], "O35": [4.54, 6.24, 0.67], "O36": [6.33, 1.92, 11.17], "O37": [4.6, 0.31, 3.54], "O38": [4.3, 4.94, 6.59], "O39": [1.01, 3.81, 4.9], "O40": [1.94, 10.29, 8.63], "O41": [1.55, 3.63, 1.38], "O42": [9.92, 10.72, 8.69], "O43": [3.38, 4.0, 10.57], "O44": [7.91, 9.71, 10.26], "O45": [10.13, 5.88, 6.5], "O46": [10.47, 9.08, 10.67], "O47": [4.6, 10.59, 6.8], "O48": [6.67, 6.29, 7.18], "O49": [10.79, 1.36, 0.62], "O50": [6.79, 7.93, 2.67], "O51": [8.1, 8.82, 7.16], "O52": [8.65, 0.95, 5.89], "O53": [4.24, 0.82, 9.42], "O54": [1.63, 6.42, 0.53], "O55": [9.17, 5.02, 3.72], "O56": [5.76, 8.98, 8.79], "O57": [9.34, 3.94, 0.85], "O58": [4.66, 6.38, 8.94], "O59": [1.47, 1.1, 3.34], "O60": [4.83, 7.46, 4.8], "O61": [6.83, 0.99, 8.24], "O62": [3.39, 1.13, 1.27], "O63": [8.62, 7.1, 9.06], "Sn64": [8.69, 1.75, 7.75], "Sn65": [4.8, 8.21, 0.55], "Sn66": [8.45, 3.46, 2.54], "Sn67": [10.47, 0.45, 2.45], "Sn68": [0.3, 7.62, 1.49], "Sn69": [7.52, 6.29, 3.62], "Sn70": [10.86, 5.73, 4.62], "Sn71": [1.47, 1.63, 7.98], "Sn72": [6.08, 0.25, 10.08], "Sn73": [10.66, 3.22, 10.93], "Sn74": [2.84, 7.24, 4.0], "Sn75": [9.73, 8.71, 8.5], "Sn76": [3.09, 5.03, 1.15], "Sn77": [2.69, 2.49, 2.64], "Sn78": [3.8, 9.54, 8.42], "Sn79": [9.28, 0.36, 10.7], "Sn80": [6.56, 6.97, 9.16], "Sn81": [8.96, 9.43, 5.39], "Sn82": [5.5, 9.03, 3.79], "Sn83": [6.33, 4.29, 6.68], "Sn84": [3.76, 4.58, 8.67], "Zn85": [6.49, 9.94, 7.06], "Zn86": [1.63, 7.0, 7.34], "Zn87": [8.45, 6.78, 6.69], "Zn88": [1.22, 9.57, 5.7], "Zn89": [3.29, 12.52, 10.73], "Zn90": [3.48, 0.83, 5.2], "Zn91": [1.49, 9.11, 10.17], "Zn92": [2.88, 10.1, 2.59], "Zn93": [0.2, 2.08, 5.11], "Zn94": [7.9, 8.67, 1.0], "Zn95": [4.91, 1.86, 7.58], "Zn96": [9.08, 5.74, -0.34], "Zn97": [4.62, 6.89, 6.7], "Zn98": [2.78, 4.05, 5.71], "Zn99": [1.08, 5.97, 9.87], "Zn100": [5.31, 3.67, 3.74], "Zn101": [6.99, 3.27, 9.94], "Zn102": [7.03, 1.41, 4.76], "Zn103": [5.46, 1.4, 1.66], "Zn104": [10.04, 4.49, 7.8], "B105": [6.26, 5.5, 0.57]}}, "gap_in_hse06_ev": 2.51, "gap_in_r2scan_ev": 1.28, "levels": [{"charges": "+1/0", "above_valence_edge_in_hse06_ev": null, "below_conduction_edge_in_hse06_ev": null, "notes_on_hse06": ["Here there is no value, as a carrier is spread over the cell at charge 0."]}], "states_in_hse06": [{"charge": "+1", "unpaired_electrons": 0, "lowest_of_the_charges_tried_at_fermi_levels": "throughout the gap", "formation_energy_in_r2scan_ev": -3.24, "correction_included_in_hse06_ev": 0.01, "bonds_of_the_added_B": "O at 1.44, O at 1.47, O at 1.51, O at 1.53 Å", "unpaired_electrons_tried_in_either_method": [0], "starts": {"HSE06": 1, "r²SCAN": 7}, "largest_force_ev_per_angstrom": 0.008, "relaxed_positions_of_atoms_that_moved_over_0.15_angstrom": {"O1": [6.86, 2.48, 3.06], "O4": [7.0, 5.45, 1.78], "O5": [6.74, 5.3, 10.61], "O6": [6.48, 7.46, 11.28], "O30": [9.06, 2.19, 9.86], "O31": [3.27, 5.57, 3.03], "O35": [4.9, 6.17, 0.71], "O41": [1.66, 3.67, 1.26], "O43": [3.71, 3.96, 10.53], "O50": [6.81, 8.11, 2.71], "O54": [1.84, 6.44, 0.5], "O55": [9.08, 5.08, 3.58], "O63": [8.52, 7.05, 9.19], "Sn69": [7.45, 6.37, 3.51], "Sn76": [3.31, 5.0, 1.11], "Zn101": [5.93, 3.55, 10.39], "B105": [6.39, 5.99, 0.59]}}, {"charge": "0", "unpaired_electrons": 1, "carriers": "some spread over the cell", "bonds_of_the_added_B": "O at 1.44, O at 1.47, O at 1.50, O at 1.54 Å", "atoms_with_most_spin": [{"atom": "Sn66", "spin": 0.04, "from_the_added_atom_angstrom": 3.8, "bonds": "O at 1.95, O at 1.99, O at 2.00, O at 2.03 Å"}], "unpaired_electrons_tried_in_either_method": [1], "starts": {"HSE06": 4, "r²SCAN": 12}, "largest_force_ev_per_angstrom": 0.026, "relaxed_positions_of_atoms_that_moved_over_0.15_angstrom": {"O4": [6.99, 5.45, 1.78], "O5": [6.74, 5.31, 10.6], "O6": [6.48, 7.47, 11.28], "O30": [9.06, 2.2, 9.86], "O31": [3.29, 5.55, 3.04], "O35": [4.9, 6.17, 0.7], "O41": [1.66, 3.67, 1.26], "O43": [3.73, 3.95, 10.53], "O50": [6.81, 8.12, 2.71], "O54": [1.86, 6.44, 0.49], "O55": [9.07, 5.08, 3.58], "O63": [8.52, 7.05, 9.19], "Sn69": [7.45, 6.37, 3.51], "Sn76": [3.31, 5.0, 1.11], "Zn101": [5.92, 3.56, 10.39], "B105": [6.39, 5.99, 0.58]}}]}